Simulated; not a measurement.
{"property": "capture of carriers at a defect's level", "host": "wurtzite ZnO", "formula": "ZnO", "space_group": "P6_3mc", "defect": "Mg on a site of Zn next to a vacancy of Zn", "symbol": "Mg_Zn–v_Zn", "level": "(-1/-2)", "series": ["Capture at the levels of Mg_Zn–v_Zn in wurtzite ZnO", "Capture at the (-1/-2) level of Mg_Zn in wurtzite ZnO, alone and with a neighbouring defect", "Capture at the (-1/-2) level of v_Zn in wurtzite ZnO, alone and with a neighbouring defect"], "method": "Every value is calculated by DFT, and not measured, in our plane-wave PAW DFT code. Each is under its method's name: the screened hybrid HSE06; DD-r²SCAN, which is r²SCAN with a share of 1/ε∞ = 0.229 of unscreened exact exchange; the middle-range hybrid HISS; or plain r²SCAN, whose gap is too narrow. The cell has 140 sites, on r²SCAN's lattice, with one mean-value k-point and smooth cutoffs centred on 510 eV (HSE06 and HISS) and 540 eV (DD-r²SCAN and r²SCAN). Each charge's start came from a search of many sites, shapes and spins in r²SCAN and HSE06, on an earlier build. HSE06 relaxed those starts. To find two states that a downhill path joins, one charge's structure is then given the other charge and relaxed. Each method relaxed both states at those spins, and followed each along the line through the minima, with closed shells kept unpolarised. Lower electronic states were searched for at both minima's structures, and not at the other points. The points take a looser SCF tolerance than the default, which moved a test's energy by under 0.2 meV. Where the carrier leaves its orbital on the defect, the difference of the two curves is extended as a straight line. Levels have Kumagai and Oba's correction (Phys. Rev. B 89, 195205), and count from that method's own band edges. The ions beyond the cell are added, as a second vibration that a point charge displaces, to the relaxation energies, Huang–Rhys factors, light, barriers and cross-sections. Cross-sections follow Alkauskas, Yan and Van de Walle (Phys. Rev. B 90, 075202), on each method's anharmonic curves. All take HSE06's electron–phonon coupling with the bands within 26 meV of the edge, uncorrected for the cell's charge, and a point charge's Sommerfeld factor at HSE06's harmonic mean mass. That analysis is by our own code. There is no spin–orbit coupling, dispersion term, vibrational entropy or narrowing of the gap by vibrations.", "lab_check": {"result": "This kind missed most of the marks that were set before it was compared with measurements. Only its levels passed. The figures are HSE06's, mostly for Si, Ge and GaN, and no gate oxide or silicon nitride was checked.", "levels": "Passed in HSE06 and DD-r²SCAN, and missed in the other two. 55 of 57 were found, and missed by 0.13 eV on average (10% of the gap), and by up to 0.67. DD-r²SCAN's missed by 0.13, HISS's by 0.18 and r²SCAN's by 0.28. Differences within a host missed by 0.14 eV, which is 90% of their mean size, though those over 0.2 eV had the right sign in 93% of pairs. The only three in oxides (Ga₂O₃ and ZnO) were all about 0.4 eV too shallow (34 to 71% of their depth). HSE06's gaps of GaN and AlN are 8% too narrow, and the other hybrids' 5 to 16% too wide. Oxides' gaps may be further off.", "relaxation_energies": "Missed. 20 were too large by 0.17 eV on average (53% of the measured mean), as an offset and not a factor, and the other hybrids' were larger still. In GaN about 0.07 eV of that comes from how the measured ones are defined. Changes within a host were good to 28%, and those over 0.1 eV had the right sign in 96% of pairs. Ten phonon energies were 37% too low, largely as they leave out the ions beyond the cell.", "light": "Missed. All 16 energies were too low, by 0.45 eV on average (17%; DD-r²SCAN's missed by 12% and HISS's by 11%) and by up to 1.3 in ZnO, though changes over 0.2 eV within a host all had the right sign. Ten widths in GaN were within 11% on average, but their order was unreliable.", "cross_sections": "Missed badly. 30 of 44 got a value. The 16 that release under three times their relaxation energy were off by a median factor of 10, and by up to 10⁵. The other 14 were off by a median factor of about 6,000, and by up to 10¹⁰ or more, nearly all too low, as were all 7 at attractive centres.", "barriers": "Missed. The cross-sections' own had a value for only 11, which missed by 0.02 eV on average, or as much as their size. Of the 16 classical barriers on the curves, 8 were under 0.1 eV, and the rest were 0.12 to 2.3 eV. So a high barrier or a small cross-section here doesn't show that the real capture is slow."}, "known_error": "A random sample, of 69 levels of 25 defects, was repeated in HSE06 in a cell about twice as large, at one k-point. In gaps over 2 eV the levels moved by 0.3% of the gap on average, the relaxation energies by 1.5% of their mean and the barriers by 5% of theirs. In narrower gaps those were 1.3%, 7% and 27%, the last mostly in a few cases. Cross-sections typically moved under twofold, but at worst by over 10⁵ (in Ge). By the later, fuller set of those repeats, about one in nine distances between the minima, and one in seven Huang–Rhys factors, moved by 10% or more. Searching 26 crossings in all coordinates changed their barriers by about 20% of their mean, and lowered 5 by over 0.1 eV. In a small cell, VASP's HSE06 repeated 172 sums of the two relaxation energies to 0.3% of their mean in the wider gaps, and to 0.5% in the narrower. In one more it ended in another electronic state, and was 55% higher. A barrier that rests on an extended curve is rough. Searching 61 defects again, with three times the random moves, found a lower state at 7 of their 183 stable charges (4%).", "definitions": "Q is the mass-weighted distance along the straight line from the higher charge's minimum (x = 0) to the lower's (x = 1). A charge's relaxation energy is its energy at the other's structure above its own minimum. Its phonon energy is from the cell's curvature along Q about that minimum, and its Huang–Rhys factor counts the phonons in its relaxation. A barrier on the curves is the least classical energy at which the two states meet, with the carrier at its band's edge. Tunnelling or a crossing off the line can make a real activation energy far lower, and a repulsive centre's field adds to it. Marcus's is (released − λ)²/4λ, for the mean relaxation energy λ, where the two are within twofold. A capture is inverted if it releases more than the final charge's relaxation energy. Light's energies are vertical ones, between the level and that band's edge. They're given where they lie in the gap and both charges keep the carrier on the defect, and don't show that it glows. A width is at half height, for a Gaussian. It takes one vibration along the line for all those in the cell, and so is narrower than they would give wherever soft and stiff ones both take part. A cross-section is for direct capture by many phonons alone, into one final structure, and is the coefficient over √(3kT/m), with the density-of-states mass. It leaves out capture through excited or hydrogen-like states, other vibrations, Auger capture and light, so a real one can be far larger. The carrier is taken to be in its band, though many oxides trap holes by themselves. A host's atom between the sites, with an empty site beside it, has sometimes just swung aside by about 1 Å, with its bonds whole. A small v is a vacancy.", "notes_with_values_in_HSE06_unless_they_name_another_method": ["Some of these results are doubtful; see the notes after them."], "band_gap_eV": {"HSE06": 2.54, "DD-r²SCAN": 3.35, "HISS": 3.46, "r²SCAN": 1.26}, "level_above_valence_band_eV": {"HSE06": 1.09, "DD-r²SCAN": 1.6, "HISS": 1.62, "r²SCAN": 0.57}, "distance_between_the_minima_u½Å": {"HSE06": 2.4, "DD-r²SCAN": 2.55, "HISS": 2.63, "r²SCAN": 0.8}, "longest_move_of_an_atom_Å": {"HSE06": 0.15, "DD-r²SCAN": 0.17, "HISS": 0.18, "r²SCAN": 0.07}, "part_of_each_relaxation_energy_from_ions_beyond_the_cell_eV": 0.21, "states": [{"charge": -1, "net_spin_μB": 1, "structure_in_HSE06": "One Mg lies on a 4-fold site of Zn, with 4 O at 1.88 to 2.01 Å. A 4-fold site of Zn is empty, 3.17 Å from the Mg.", "relaxation_energy_eV": {"HSE06": 0.54, "DD-r²SCAN": 0.75, "HISS": 0.91, "r²SCAN": 0.25}, "phonon_energy_meV": {"HSE06": 25, "DD-r²SCAN": 27, "HISS": 28, "r²SCAN": 25}, "Huang_Rhys_factor": {"HSE06": 16.0, "DD-r²SCAN": 23.0, "HISS": 28.0, "r²SCAN": 4.8}}, {"charge": -2, "net_spin_μB": 0, "structure_in_HSE06": "One Mg lies on a 4-fold site of Zn, with 4 O at 1.88 to 2.01 Å. A 4-fold site of Zn is empty, 3.18 Å from the Mg.", "relaxation_energy_eV": {"HSE06": 0.87, "DD-r²SCAN": 0.98, "HISS": 1.08, "r²SCAN": 0.27}, "phonon_energy_meV": {"HSE06": 33, "DD-r²SCAN": 33, "HISS": 35, "r²SCAN": 29}, "Huang_Rhys_factor": {"HSE06": 23.0, "DD-r²SCAN": 26.0, "HISS": 28.0, "r²SCAN": 5.2}}], "electron_capture": {"reaction": "Mg_Zn–v_Zn(-1) + e⁻ → Mg_Zn–v_Zn(-2)", "centre": "repulsive", "energy_released_eV": {"HSE06": 1.45, "DD-r²SCAN": 1.75, "HISS": 1.84, "r²SCAN": 0.69}, "barrier_on_the_curves_eV": {"HSE06": 0.08}, "Marcus's_barrier_eV": {"HSE06": 0.2, "DD-r²SCAN": 0.23, "HISS": 0.18, "r²SCAN": 0.18}, "emitted_light_eV": {"HSE06": 0.58, "DD-r²SCAN": 0.77, "HISS": 0.76, "r²SCAN": 0.42}, "its_width_at_0_K_eV": {"HSE06": 0.45, "DD-r²SCAN": 0.47, "HISS": 0.49, "r²SCAN": 0.3}, "absorbed_light_that_frees_the_carrier_eV": {"HSE06": 1.99, "DD-r²SCAN": 2.5, "HISS": 2.76, "r²SCAN": 0.95}, "doubts_on_the_cross_section": "The coupling is that of one of several orbitals of nearly the same energy, so the carrier's own may differ.", "direct_multiphonon_cross_section_at_300_K_cm²": {"HSE06": 3.1e-19, "DD-r²SCAN": 8.4e-20, "HISS": 1.1e-19, "r²SCAN": 3.6e-20}, "its_range_among_the_hybrids_in_decades": 0.6, "in_HSE06": {"coupling_eV_per_u½Å": 0.0046, "coupling_taken_at": "Mg_Zn–v_Zn(-2)", "Sommerfeld_factor_at_300_K": 0.017, "coefficient_at_300_K_cm³_per_s": 7.2e-12, "cross_section_cm²": {"150 K": 4e-20, "450 K": 8.5e-19}, "its_activation_energy_near_300_K_eV": 0.07}}, "hole_capture": {"reaction": "Mg_Zn–v_Zn(-2) + h⁺ → Mg_Zn–v_Zn(-1)", "centre": "attractive", "energy_released_eV": {"HSE06": 1.09, "DD-r²SCAN": 1.6, "HISS": 1.62, "r²SCAN": 0.57}, "barrier_rests_on_an_extended_curve_in": "HSE06, DD-r²SCAN, HISS and r²SCAN", "barrier_on_the_curves_eV": {"HSE06": "0.2 to 0.3, by where the extension begins", "DD-r²SCAN": "0.2 to 0.5, by where the extension begins"}, "Marcus's_barrier_eV": {"HSE06": 0.05, "DD-r²SCAN": 0.16, "HISS": 0.1, "r²SCAN": 0.09}, "emitted_light_eV": {"HSE06": 0.55, "DD-r²SCAN": 0.85, "HISS": 0.7, "r²SCAN": 0.31}, "its_width_at_0_K_eV": {"HSE06": 0.31, "HISS": 0.42}, "absorbed_light_that_frees_the_carrier_eV": {"HSE06": 1.96, "DD-r²SCAN": 2.58, "HISS": 2.7, "r²SCAN": 0.84}, "doubts_on_the_cross_section": "An attractive centre often captures much faster through its hydrogen-like states. A value over 2.5e-14 cm² passes what s-wave scattering allows at 300 K, so it only shows that the capture is very fast.", "direct_multiphonon_cross_section_at_300_K_cm²": {"HISS": 2.3e-14, "r²SCAN": 4.5e-14}, "in_HSE06": {"coupling_eV_per_u½Å": 0.051, "coupling_taken_at": "Mg_Zn–v_Zn(-1)", "Sommerfeld_factor_at_300_K": 30.0}}, "agreement_between_methods": {"the_level_lies": {"in the gap's lower half": "HSE06, DD-r²SCAN, HISS and r²SCAN"}, "the_lower_barrier_on_the_curves_is": {"the electron's": "HISS", "neither, within 0.05 eV or both too high": "r²SCAN"}, "the_electron's_capture_is": {"inverted": "HSE06, DD-r²SCAN, HISS and r²SCAN"}, "the_hole's_capture_is": {"inverted": "HSE06, DD-r²SCAN, HISS and r²SCAN"}, "range_of_λ_among_the_hybrids_as_percent_of_its_mean": 34}, "atoms_in_HSE06": {"orbital_that_takes_the_carrier": "By Löwdin's projections at x = 0.5 and one k-point, which can make like atoms differ, it has 67% on O7 (mostly p), and 4% on the half of the atoms that is furthest from the defect.", "bonds_and_near_distances_that_change_most_Å_from_-1_to_-2": ["O7–Zn1 2.009 → 1.885", "O7–Zn2 2.001 → 1.878", "Zn3–O7 2.001 → 1.878", "O1–O6 3.568 → 3.689", "O5–O1 3.547 → 3.664", "O5–O6 3.496 → 3.577", "Zn2–O9 1.964 → 2.021", "Zn3–O10 1.963 → 2.021", "Zn1–O8 1.961 → 2.014"], "shortest_distances_between_a_vacancy's_neighbours_Å": ["O–O 3.50 → 3.58 (3.24 in the perfect crystal)", "O–O 3.58 → 3.59 (3.24 in the perfect crystal)", "O–O 3.58 → 3.59 (3.24 in the perfect crystal)", "O–O 3.55 → 3.66 (3.21 in the perfect crystal)", "O–O 3.57 → 3.69 (3.21 in the perfect crystal)", "O–O 3.66 → 3.70 (3.21 in the perfect crystal)"], "columns": "atom | place at x = 0, in Å from the defect's middle | move to x = 1, in Å | moments at x = 0 and 1, in μB | Bader charges likewise", "nearest_atoms": ["Mg1 | -0.81 0.46 1.28 | -0.01 0.01 0.01 | 0.00 0.00 | 1.73 1.73", "O1 | 0.80 -0.48 0.98 | 0.00 0.02 0.11 | 0.01 0.00 | -1.41 -1.41", "O2 | -0.82 2.34 0.71 | 0.00 0.01 0.01 | 0.00 0.00 | -1.40 -1.40", "O3 | -2.44 -0.47 0.71 | 0.00 0.00 0.00 | 0.00 0.00 | -1.40 -1.40", "O4 | -0.85 0.49 3.29 | -0.02 0.00 0.01 | 0.00 0.00 | -1.39 -1.39", "O5 | -0.94 0.53 -1.94 | -0.04 0.04 0.00 | 0.01 0.00 | -1.29 -1.30", "O6 | 2.55 0.53 -1.96 | 0.04 0.05 0.00 | 0.01 0.00 | -1.28 -1.29", "O7 | 0.81 -2.59 -2.00 | 0.00 0.05 0.03 | 0.81 0.00 | -0.78 -1.29", "Zn1 | 0.81 -2.29 -3.99 | 0.00 -0.01 0.15 | 0.02 0.00 | 1.32 1.30", "Zn2 | -0.90 -3.29 -1.23 | 0.11 0.04 -0.05 | 0.02 0.00 | 1.32 1.30", "Zn3 | 2.52 -3.29 -1.23 | -0.11 0.04 -0.05 | 0.02 0.00 | 1.32 1.30", "O8 | 2.42 -3.26 -4.53 | 0.01 -0.01 -0.02 | 0.01 0.00 | -1.31 -1.31", "O9 | -0.81 -5.12 -1.91 | -0.03 -0.04 0.01 | 0.03 0.00 | -1.30 -1.31", "O10 | 2.42 -5.13 -1.91 | 0.03 -0.04 0.01 | 0.03 0.00 | -1.30 -1.31"]}, "curves_in_HSE06": {"columns": "x | Q in u½Å | the cell's energy in eV above its own minimum, of Mg_Zn–v_Zn(-1) | of Mg_Zn–v_Zn(-2). Brackets mark a point that the curve leaves out, as one charge's electrons are changing their state there or before it, and a dash one that wasn't obtained.", "points": ["-2.44 | -5.87 | 2.585 | 6.025", "-1.77 | -4.25 | 1.389 | 4.234", "-1.15 | -2.76 | 0.596 | 2.716", "-0.57 | -1.37 | 0.148 | 1.536", "0.00 | 0.00 | 0.000 | 0.659", "0.25 | 0.60 | 0.027 | 0.380", "0.50 | 1.20 | 0.103 | 0.173", "0.75 | 1.80 | 0.213 | 0.044", "1.00 | 2.40 | 0.332 | 0.000", "1.45 | 3.47 | (0.564) | 0.152", "1.88 | 4.51 | – | 0.618", "2.30 | 5.52 | – | 1.420", "2.72 | 6.53 | – | 2.624"]}, "host_crystal": {"primitive_cell_Å": ["3.2354 0.0000 0.0000", "-1.6177 2.8020 0.0000", "0.0000 0.0000 5.2115"], "supercell_matrix": [[2, 4, -1], [1, -3, -1], [-4, -3, -1]], "nearest_image_Å": 12.4, "means_over_directions_in_r²SCAN": {"optical_permittivity": 4.36, "static_permittivity": 9.08, "mean_longitudinal_optical_phonon_meV": 70}, "masses_of_one_band_and_valley_in_HSE06": {"electron": {"density_of_states": 0.25, "harmonic_mean": 0.25}, "hole": {"density_of_states": 1.7, "harmonic_mean": 0.7}}}, "notes_on_the_results": {"notes_with_values_in_HSE06_unless_they_name_another_method": ["In DD-r²SCAN the range of the hole's barrier includes an extension from a point at which two orbitals seem to mix, which tends to be too high.", "In DD-r²SCAN the carrier changes its orbital on the defect between the minima. The curves keep to one orbital, so barriers beyond that change are less sure."]}, "run_times": ["HSE06 relaxation and search for lower electronic states in our DFT code, 3 runs (139 atoms): 18 to 35 s each on one H100.", "HSE06 in our DFT code: both charges' relaxations, the points of both curves, and the searches for lower electronic states (139 atoms): 168 s on one H100.", "HSE06 relaxation of the perfect supercell, and band edges in the primitive cell, in our DFT code (140 atoms): 13 s on one H200.", "HSE06 electron–phonon couplings with the band edges in our DFT code (139 atoms): 117 s on one H100.", "DD-r²SCAN in our DFT code: both charges' relaxations, the points of both curves, and the searches for lower electronic states (139 atoms): 214 s on one H100.", "DD-r²SCAN relaxation of the perfect supercell, and band edges in the primitive cell, in our DFT code (140 atoms): 17 s on one H200.", "HISS in our DFT code: both charges' relaxations, the points of both curves, and the searches for lower electronic states (139 atoms): 238 s on one H100.", "HISS relaxation of the perfect supercell, and band edges in the primitive cell, in our DFT code (140 atoms): 26 s on one H200.", "r²SCAN in our DFT code: both charges' relaxations, the points of both curves, and the searches for lower electronic states (139 atoms): 773 s on 32 vCPUs (AMD EPYC 9755).", "r²SCAN relaxation of the perfect supercell, and band edges in the primitive cell, in our DFT code (140 atoms): 12 s on 32 vCPUs (AMD EPYC)."]}